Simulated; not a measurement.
{"formula": "C7H5CuN6S", "space_group": "P2_1/c", "property": "band gap", "method": {"name": "HSE06, without phonons or spin–orbit coupling, but for the values that name the coupling", "program": "dft", "known_error": "In our tests on 80 compounds of Cu or Ag, HSE06 missed the measured gap by 0.35 eV on average, and was usually too narrow."}, "notes": ["HSE06's band edges were sought on its k-mesh, at points where the ground state's bands lie at or near their edges, and where its own levels pointed to a narrower gap. So a place that symmetry doesn't fix is usually taken from those bands, and is only rough.", "Coordinates of k are in the reciprocal axes of the conventional cell."], "values": {"band_gap_eV": 1.68, "gap_type": "indirect", "valence_top_at": "zone-boundary point k = (0.5, 0, 0)", "conduction_bottom_at": "near k = (0.3, 0, −0.46)", "least_direct_gap_eV": 1.73, "least_direct_gap_at": "near k = (0.48, 0.02, −0.25)", "band_gap_with_spin_orbit_eV": 1.67}, "structure": {"cell": {"a": 5.622, "b": 17.792, "c": 8.945, "beta": 102.05}, "sites": [["Cu", "4e", 0.159, 0.028, 0.3503], ["C", "4e", 0.084, 0.1752, 0.521], ["C", "4e", 0.2078, 0.1951, 0.9776], ["C", "4e", 0.2317, 0.2274, 0.4561], ["C", "4e", 0.3483, 0.1456, 0.9157], ["C", "4e", 0.384, 0.5381, 0.283], ["C", "4e", 0.4027, 0.2024, 0.3739], ["C", "4e", 0.4613, 0.7458, 0.6855], ["N", "4e", 0.0641, 0.6972, 0.8877], ["N", "4e", 0.0783, 0.5763, 0.9121], ["N", "4e", 0.0777, 0.0997, 0.5039], ["N", "4e", 0.1615, 0.6348, 0.8478], ["N", "4e", 0.4488, 0.0265, 0.2737], ["N", "4e", 0.4923, 0.6719, 0.6648], ["H", "4e", 0.0783, 0.1738, 0.0413], ["H", "4e", 0.3858, 0.6366, 0.7158], ["H", "4e", 0.326, 0.7396, 0.2509], ["H", "4e", 0.3354, 0.0852, 0.9262], ["H", "4e", 0.4295, 0.1431, 0.3568], ["S", "4e", 0.1526, 0.5527, 0.3638]], "relaxed_in": "r²SCAN+rVV10", "starting_structure": "a measured one from the Crystallography Open Database"}, "ground_state": {"method": "r²SCAN+rVV10", "program": "dft", "energy_above_hull_meV_per_atom": 270, "band_gap_eV": 0.78, "magnetic_order": "none"}, "notes_on_the_results": {"notes": ["The gap with spin–orbit coupling is HSE06's, less the 0.01 eV that the coupling takes from the gap in r²SCAN on this structure.", "The remaining notes are on the crystal's structure and ground state.", "Its volume ends 5% smaller than in the measured structure from which it began. The calculation leaves out thermal and zero-point expansion."]}, "run_times": {"this_property": ["HSE06 single point with band energies (80 atoms, 10 k-points, bands at 8 k-points): 56 s on 32 vCPUs (AMD EPYC).", "r²SCAN single point, 2 runs (80 atoms): 11 s (12 k-points) and 27 s (56 k-points) on 16 vCPUs (AMD EPYC).", "r²SCAN single point with band energies, 3 runs (80 atoms, 30 k-points): from 38 s (bands at 45 k-points) to 77 s (bands at 80 k-points) on 16 vCPUs (AMD EPYC), summing to 2.7 min.", "r²SCAN+SOC single point with band energies (80 atoms, 20 k-points, with a search for the band edges over many further k-points): 78 s on 16 vCPUs (AMD EPYC).", "Together these used 1.7 vCPU-hours.", "Of these, the runs added for a study of the band edges with spin–orbit coupling (methods run: r²SCAN, r²SCAN+SOC) used 74 vCPU-minutes.", "A calculation may also rest on runs that weren't added for it."]}}